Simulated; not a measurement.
{"material": "amorphous Al₀.₆Ga₀.₄O₁.₅ on monolayer MoS₂", "family": "amorphous insulators on monolayer channels", "design": {"channel": "MoS2", "host": "Al", "guest": "Ga", "share": 0.4, "nitrogen": 0}, "what": "one periodic stack of amorphous Al₀.₆Ga₀.₄O₁.₅ and monolayer MoS₂, with two interfaces", "formula": "Al32Ga22Mo12H8O85S24", "method": "A stack is periodic, with one perfect trigonal prismatic sheet of 12 formula units between the two faces of a film of the insulator. The film was melted and quenched alone by the learned potential PET-MAD, with every mass set to 25 u, and four hydrogens on each face, which extra anions balance (two H₂O in an oxide). Restraints kept it within 21 Å, the anions apart, and each hydrogen on an anion near its face. That potential, with D3's dispersion, laid the sheet on the film and set the stack's height. Then r²SCAN+rVV10 relaxed its atoms for up to about eight steps at Γ, and r²SCAN at one other k-point lined up the sheet and the film's middle by the potentials at their atoms. The insulator's edges are medians over 6 cells of the glass alone, which PET-MAD quenched and r²SCAN relaxed. They are from PBE0 with 1/ε∞ of exact exchange, in one snapshot of PET-MAD's zero-point and 300 K vibrations. The sheet is cut from the 2H crystal, as r²SCAN+rVV10 relaxes that. Its edges are the free sheet's in HSE06, each moved as spin–orbit coupling moves r²SCAN's. The code is our DFT code, but for the crystal, the spin–orbit shifts and the glass's ε∞, which are VASP's.", "check_against_measurements": {"summary": "This method failed its check, against 20 barriers for holes by photoemission on MoS₂ and WS₂ of one or more layers. A change of insulator was 1.31 eV off (root mean square), where 0.5 was allowed and predicting no change gives 1.28. The values were 1.0 eV off, and the worst, one each of TiO₂ and ZnO, 2.5 eV. Three changes of channel on silica were 0.95 eV off, against 0.57. Six conduction edges by internal photoemission were from 0.4 eV too low to 1.4 eV too high. These figures are from before hydrogen was tethered to the anions in the melt. The channel's gap, which the barrier for electrons subtracts, is unchecked, as are the density, the permittivity and the bonds.", "properties": {}}, "caveats": ["The barriers rest on the dipoles of the film's faces, which the potential and the assumed amount of hydrogen set, and the standard errors leave that out. The potential feels no long-range field, and nothing keeps a film unpolarised. So a stack's barriers are for the film's middle, between faces whose own can differ by 2 eV. An insulator that is grown on a sheet may meet it quite differently, and its screening of the sheet's gap isn't included.", "A stack has a gap if r²SCAN gives it over 0.3 eV at its one k-point. The others are averaged in, and the mean is unsound if they are the majority.", "By our own rule, a cell is partly crystallised if its cations' strongest Bragg peak is over half a perfect crystal's. Glassy ones have 0.15 to 0.4 of it, and some lie between.", "The hybrid's gaps of these glasses can miss those of real films by about 2 eV either way. Silica's is 9.9 eV against a measured 8.9 (Afanas'ev and Stesmans, 2000).", "The quick quench leaves defects in some films, such as molecules of water, or silicon with under four anions."], "against_photoemission": "This very pair wasn't compared. In the check's Al₂O₃ on monolayer MoS₂, the insulator's conduction edge over the channel's valence edge is 0.31 eV above one group's measured value, and the barrier for holes is 0.61 eV below one group's measured value. In the check's Al₂O₃ on multilayer MoS₂, the barrier for holes is within 0.1 eV of the median of 2 series of measurements (whose values span 0.0 eV). In the check's Al₀.₇₁Hf₀.₂₉O₁.₆₅ on multilayer MoS₂, the barrier for holes is 0.25 eV below one group's measured value. This design may miss by another amount.", "this_stack": {"electron_barrier_ev": 1.503, "hole_barrier_ev": 2.5, "r2scan_gap_at_one_k_point_ev": 2.108}, "mean_of_all_stacks": {"electron_barrier_ev": 1.275, "hole_barrier_ev": 2.723, "percent_with_a_gap": 100.0}, "partly_crystallised": false, "strongest_bragg_peak_of_the_cations": 0.2, "closest_pair_across_without_hydrogen": {"atoms": "S–O", "angstrom": 2.99}, "hydrogens_on_no_anion": 0, "oxygens_with_two_or_more_hydrogens": 0, "quench_ps": 14.1, "structure_from_learned_potential": {"lattice_angstrom": [[11.0, 0.0, 0.0], [-5.5, 9.526, 0.0], [0.0, 0.0, 26.0]], "sites_fractional": [["Mo", 0.1673, 0.6697, 0.0451], ["S", 0.8354, 0.3374, 0.9854], ["S", 0.8349, 0.3373, 0.1048], ["Mo", 0.3338, 0.0032, 0.0451], ["S", 0.0008, 0.6708, 0.9858], ["S", 0.0015, 0.67, 0.1052], ["Mo", 0.1676, 0.17, 0.0455], ["S", 0.8371, 0.8403, 0.9871], ["S", 0.8347, 0.8374, 0.1058], ["Mo", 0.3335, 0.5025, 0.045], ["S", 0.0008, 0.17, 0.9859], ["S", 0.0021, 0.1719, 0.1057], ["Mo", 0.5004, 0.8369, 0.0459], ["S", 0.1677, 0.5032, 0.9852], ["S", 0.1681, 0.504, 0.1049], ["Mo", 0.5004, 0.3368, 0.0448], ["S", 0.1669, 0.0035, 0.9856], ["S", 0.1683, 0.0041, 0.1054], ["Mo", 0.6676, 0.6702, 0.0457], ["S", 0.333, 0.3359, 0.9851], ["S", 0.3344, 0.337, 0.1049], ["Mo", 0.8345, 0.0051, 0.0463], ["S", 0.4999, 0.6704, 0.9859], ["S", 0.4997, 0.6692, 0.1051], ["Mo", 0.6684, 0.1708, 0.045], ["S", 0.3343, 0.8364, 0.9854], ["S", 0.3333, 0.8368, 0.1053], ["Mo", 0.8351, 0.5036, 0.0453], ["S", 0.5007, 0.1701, 0.985], ["S", 0.5023, 0.1715, 0.1038], ["Mo", 0.0022, 0.8371, 0.0459], ["S", 0.6681, 0.5027, 0.9859], ["S", 0.6677, 0.5032, 0.105], ["Mo", 0.0016, 0.3372, 0.0452], ["S", 0.6673, 0.0031, 0.9861], ["S", 0.6667, 0.0047, 0.1057], ["O", 0.0168, 0.8731, 0.5411], ["O", 0.9581, 0.2809, 0.7161], ["Al", 0.2312, 0.3938, 0.8321], ["Al", 0.7573, 0.8258, 0.8432], ["O", 0.4315, 0.854, 0.6984], ["Al", 0.7163, 0.7072, 0.334], ["O", 0.558, 0.0239, 0.4812], ["Ga", 0.8254, 0.4128, 0.6117], ["O", 0.3827, 0.9748, 0.5846], ["O", 0.9434, 0.1234, 0.6245], ["Ga", 0.6078, 0.8846, 0.5006], ["Al", 0.8818, 0.1094, 0.6887], ["Al", 0.955, 0.1079, 0.8437], ["O", 0.9941, 0.2633, 0.5379], ["Al", 0.4083, 0.0059, 0.2611], ["Ga", 0.6859, 0.0364, 0.8379], ["O", 0.9593, 0.7681, 0.7254], ["O", 0.6921, 0.3295, 0.4765], ["O", 0.447, 0.2676, 0.744], ["O", 0.1842, 0.5536, 0.7043], ["O", 0.5795, 0.8058, 0.2145], ["Ga", 0.1017, 0.1753, 0.3799], ["O", 0.9079, 0.3539, 0.447], ["O", 0.4441, 0.7077, 0.5182], ["O", 0.9311, 0.0264, 0.3641], ["Al", 0.1168, 0.1457, 0.6207], ["O", 0.2191, 0.765, 0.7779], ["Al", 0.8413, 0.1319, 0.5715], ["O", 0.4374, 0.3556, 0.365], ["O", 0.1984, 0.4295, 0.4573], ["O", 0.7014, 0.1125, 0.3771], ["O", 0.2084, 0.2603, 0.6745], ["Ga", 0.5093, 0.2143, 0.8104], ["Al", 0.5006, 0.7652, 0.3822], ["Al", 0.5847, 0.7196, 0.7633], ["O", 0.1415, 0.4875, 0.8193], ["O", 0.6796, 0.6649, 0.8005], ["O", 0.962, 0.8664, 0.4307], ["Al", 0.1075, 0.4394, 0.5644], ["O", 0.5852, 0.6266, 0.2867], ["O", 0.7972, 0.9907, 0.8802], ["O", 0.838, 0.0975, 0.4517], ["O", 0.919, 0.6077, 0.4492], ["Ga", 0.2622, 0.7602, 0.3377], ["O", 0.6455, 0.3632, 0.6322], ["Ga", 0.2639, 0.0427, 0.563], ["O", 0.2526, 0.8376, 0.2724], ["O", 0.7241, 0.6747, 0.5068], ["O", 0.7386, 0.2127, 0.5878], ["O", 0.41, 0.5869, 0.4031], ["O", 0.4083, 0.634, 0.7611], ["O", 0.6947, 0.0289, 0.6903], ["O", 0.5967, 0.1292, 0.8601], ["O", 0.4493, 0.1435, 0.4223], ["Ga", 0.0722, 0.9823, 0.4833], ["Al", 0.5747, 0.5218, 0.846], ["O", 0.8541, 0.5267, 0.5534], ["Al", 0.5568, 0.0602, 0.7165], ["O", 0.1566, 0.5963, 0.3785], ["Al", 0.9963, 0.9277, 0.756], ["Al", 0.5456, 0.0386, 0.3445], ["O", 0.6902, 0.68, 0.8892], ["O", 0.518, 0.5638, 0.6151], ["Al", 0.4191, 0.6233, 0.5828], ["Al", 0.2244, 0.4847, 0.3903], ["Ga", 0.505, 0.263, 0.4843], ["Al", 0.591, 0.3176, 0.6987], ["O", 0.1859, 0.021, 0.753], ["O", 0.6597, 0.8416, 0.3392], ["Ga", 0.3386, 0.8199, 0.6215], ["O", 0.6697, 0.6136, 0.3952], ["O", 0.4465, 0.112, 0.3187], ["Al", 0.773, 0.9946, 0.3937], ["O", 0.6897, 0.2519, 0.74], ["Al", 0.0952, 0.5761, 0.6512], ["Al", 0.2797, 0.9495, 0.7876], ["O", 0.4024, 0.4738, 0.8542], ["Ga", 0.8063, 0.6927, 0.4463], ["O", 0.2748, 0.4518, 0.5509], ["O", 0.6049, 0.3817, 0.841], ["O", 0.1449, 0.0024, 0.6305], ["Al", 0.8861, 0.467, 0.4921], ["O", 0.2493, 0.6215, 0.6039], ["O", 0.6843, 0.512, 0.7118], ["Ga", 0.2639, 0.6158, 0.4918], ["O", 0.1933, 0.0819, 0.3603], ["O", 0.1439, 0.338, 0.3544], ["Ga", 0.6627, 0.6158, 0.6574], ["O", 0.844, 0.7262, 0.6256], ["O", 0.1573, 0.7618, 0.6501], ["Ga", 0.0243, 0.9008, 0.3606], ["O", 0.7419, 0.9659, 0.5478], ["Ga", 0.0013, 0.2628, 0.467], ["O", 0.3753, 0.0666, 0.2065], ["Ga", 0.0926, 0.6902, 0.4217], ["O", 0.6419, 0.8736, 0.8032], ["Al", 0.5844, 0.8527, 0.6694], ["O", 0.5374, 0.9645, 0.2823], ["Ga", 0.3787, 0.9611, 0.4543], ["Al", 0.3133, 0.7049, 0.7388], ["Ga", 0.5515, 0.1709, 0.6005], ["O", 0.9526, 0.0191, 0.7154], ["Al", 0.4903, 0.4812, 0.4117], ["O", 0.1974, 0.18, 0.5574], ["Al", 0.3791, 0.18, 0.3658], ["O", 0.6335, 0.8489, 0.4316], ["O", 0.8886, 0.7692, 0.3212], ["O", 0.9341, 0.9392, 0.8173], ["O", 0.3242, 0.0737, 0.8406], ["O", 0.9227, 0.4998, 0.7745], ["Al", 0.2684, 0.2066, 0.7329], ["O", 0.0023, 0.4145, 0.6172], ["O", 0.5036, 0.804, 0.6111], ["O", 0.254, 0.7667, 0.4629], ["O", 0.1446, 0.821, 0.3701], ["O", 0.4272, 0.8888, 0.3831], ["Al", 0.8645, 0.58, 0.7269], ["O", 0.4277, 0.3796, 0.4716], ["Ga", 0.8549, 0.7035, 0.5548], ["Al", 0.2616, 0.3191, 0.5062], ["O", 0.3916, 0.7036, 0.319], ["Al", 0.544, 0.7974, 0.2791], ["O", 0.9211, 0.5376, 0.6703], ["O", 0.4973, 0.132, 0.6702], ["O", 0.1221, 0.1719, 0.4593], ["O", 0.6492, 0.7551, 0.699], ["O", 0.0795, 0.5372, 0.5164], ["O", 0.4627, 0.0337, 0.7748], ["Ga", 0.7206, 0.1862, 0.4463], ["O", 0.4538, 0.2107, 0.5509], ["Al", 0.0832, 0.6051, 0.813], ["O", 0.1171, 0.2311, 0.8624], ["Ga", 0.0269, 0.8227, 0.6547], ["O", 0.0538, 0.7069, 0.8561], ["O", 0.8551, 0.1833, 0.8098], ["O", 0.2219, 0.3162, 0.7684], ["Ga", 0.1551, 0.3753, 0.7155], ["Al", 0.8634, 0.314, 0.7649], ["O", 0.2548, 0.0108, 0.49], ["H", 0.5095, 0.5315, 0.291], ["H", 0.4245, 0.1613, 0.1946], ["H", 0.5953, 0.7326, 0.2024], ["H", 0.1617, 0.8265, 0.265], ["H", 0.6507, 0.199, 0.8859], ["H", 0.681, 0.6866, 0.9257], ["H", 0.2614, 0.1041, 0.8539], ["H", 0.9911, 0.6725, 0.8849]]}, "structure_after_r2scan": {"lattice_angstrom": [[11.0, 0.0, 0.0], [-5.5, 9.526, 0.0], [0.0, 0.0, 26.0]], "sites_fractional": [["Mo", 0.1609, 0.675, 0.0435], ["S", 0.8273, 0.3419, 0.9832], ["S", 0.8272, 0.3412, 0.1037], ["Mo", 0.3267, 0.0079, 0.0435], ["S", 0.9933, 0.6753, 0.9842], ["S", 0.9941, 0.6744, 0.104], ["Mo", 0.16, 0.1747, 0.0436], ["S", 0.8298, 0.845, 0.9852], ["S", 0.8268, 0.8416, 0.1046], ["Mo", 0.3262, 0.5072, 0.0431], ["S", 0.9924, 0.174, 0.9839], ["S", 0.9944, 0.1761, 0.1041], ["Mo", 0.4933, 0.8421, 0.0441], ["S", 0.16, 0.5081, 0.9831], ["S", 0.1608, 0.5082, 0.1035], ["Mo", 0.4928, 0.3419, 0.0431], ["S", 0.1597, 0.0077, 0.9836], ["S", 0.1614, 0.0091, 0.104], ["Mo", 0.6607, 0.6751, 0.0439], ["S", 0.3256, 0.3405, 0.9829], ["S", 0.3267, 0.3415, 0.1035], ["Mo", 0.8266, 0.0091, 0.0447], ["S", 0.4931, 0.6756, 0.9839], ["S", 0.4924, 0.6735, 0.1032], ["Mo", 0.6607, 0.1752, 0.0434], ["S", 0.3272, 0.8417, 0.9834], ["S", 0.3266, 0.8418, 0.104], ["Mo", 0.8269, 0.5079, 0.0439], ["S", 0.4932, 0.1749, 0.9831], ["S", 0.4946, 0.1766, 0.1023], ["Mo", 0.9944, 0.8421, 0.0445], ["S", 0.6604, 0.5071, 0.9841], ["S", 0.6596, 0.5077, 0.1038], ["Mo", 0.9939, 0.3417, 0.0435], ["S", 0.6602, 0.008, 0.9841], ["S", 0.6592, 0.009, 0.1044], ["O", 0.0198, 0.8703, 0.541], ["O", 0.9603, 0.2807, 0.7168], ["Al", 0.2317, 0.3911, 0.8329], ["Al", 0.7576, 0.8254, 0.8429], ["O", 0.4353, 0.853, 0.6987], ["Al", 0.7183, 0.7064, 0.3347], ["O", 0.5598, 0.022, 0.4827], ["Ga", 0.8268, 0.4121, 0.6123], ["O", 0.3838, 0.9734, 0.5848], ["O", 0.9461, 0.1232, 0.625], ["Ga", 0.6103, 0.8827, 0.5018], ["Al", 0.8846, 0.1095, 0.6892], ["Al", 0.9549, 0.1067, 0.8445], ["O", 0.9953, 0.2634, 0.5387], ["Al", 0.4135, 0.0049, 0.2619], ["Ga", 0.6857, 0.0351, 0.8375], ["O", 0.9611, 0.7678, 0.7258], ["O", 0.6938, 0.3272, 0.478], ["O", 0.4484, 0.2665, 0.7443], ["O", 0.1856, 0.5529, 0.7049], ["O", 0.5703, 0.8024, 0.2152], ["Ga", 0.104, 0.1735, 0.3809], ["O", 0.9098, 0.3518, 0.4479], ["O", 0.4453, 0.7057, 0.5181], ["O", 0.933, 0.0249, 0.3652], ["Al", 0.1196, 0.1459, 0.621], ["O", 0.2235, 0.7639, 0.7778], ["Al", 0.8431, 0.131, 0.5723], ["O", 0.4392, 0.3548, 0.3655], ["O", 0.2005, 0.4277, 0.4583], ["O", 0.7031, 0.1106, 0.3786], ["O", 0.21, 0.2598, 0.675], ["Ga", 0.5108, 0.213, 0.8109], ["Al", 0.5024, 0.7636, 0.3834], ["Al", 0.5877, 0.7188, 0.7625], ["O", 0.1428, 0.4852, 0.8188], ["O", 0.6831, 0.6649, 0.7998], ["O", 0.9658, 0.8648, 0.4313], ["Al", 0.1099, 0.4398, 0.5653], ["O", 0.5868, 0.6271, 0.2875], ["O", 0.7958, 0.9886, 0.88], ["O", 0.8398, 0.0949, 0.453], ["O", 0.919, 0.6047, 0.4493], ["Ga", 0.2642, 0.7587, 0.339], ["O", 0.6468, 0.3624, 0.6327], ["Ga", 0.266, 0.0421, 0.5635], ["O", 0.257, 0.8374, 0.2737], ["O", 0.7263, 0.6754, 0.5073], ["O", 0.7398, 0.2111, 0.588], ["O", 0.412, 0.5852, 0.4044], ["O", 0.4113, 0.6303, 0.76], ["O", 0.6975, 0.0286, 0.6897], ["O", 0.5991, 0.1296, 0.8605], ["O", 0.4523, 0.1428, 0.4227], ["Ga", 0.0751, 0.9815, 0.4839], ["Al", 0.5761, 0.5221, 0.8452], ["O", 0.8558, 0.5255, 0.5538], ["Al", 0.5598, 0.059, 0.7166], ["O", 0.1597, 0.5954, 0.3806], ["Al", 0.998, 0.9269, 0.7567], ["Al", 0.5473, 0.038, 0.346], ["O", 0.6861, 0.6799, 0.8886], ["O", 0.5209, 0.5626, 0.6145], ["Al", 0.4205, 0.6215, 0.5828], ["Al", 0.2264, 0.4828, 0.3913], ["Ga", 0.5067, 0.2613, 0.485], ["Al", 0.5929, 0.3164, 0.6992], ["O", 0.1879, 0.0193, 0.7534], ["O", 0.6616, 0.8402, 0.3403], ["Ga", 0.3397, 0.8181, 0.6214], ["O", 0.6719, 0.6118, 0.3957], ["O", 0.4487, 0.1106, 0.3194], ["Al", 0.7751, 0.9931, 0.3948], ["O", 0.6921, 0.2512, 0.74], ["Al", 0.0962, 0.5753, 0.652], ["Al", 0.2827, 0.948, 0.7875], ["O", 0.4037, 0.4732, 0.8539], ["Ga", 0.8086, 0.6924, 0.4469], ["O", 0.2765, 0.4507, 0.5516], ["O", 0.6068, 0.382, 0.8404], ["O", 0.1472, 0.0023, 0.6309], ["Al", 0.8874, 0.4652, 0.4926], ["O", 0.2503, 0.6196, 0.6042], ["O", 0.6856, 0.5109, 0.712], ["Ga", 0.2651, 0.6154, 0.492], ["O", 0.1959, 0.0804, 0.3609], ["O", 0.1457, 0.3361, 0.3553], ["Ga", 0.6649, 0.6137, 0.6571], ["O", 0.8464, 0.7258, 0.6259], ["O", 0.1594, 0.7612, 0.6504], ["Ga", 0.0269, 0.8996, 0.3611], ["O", 0.7451, 0.9638, 0.549], ["Ga", 0.003, 0.2607, 0.468], ["O", 0.3826, 0.0654, 0.207], ["Ga", 0.0938, 0.6894, 0.4228], ["O", 0.6424, 0.8727, 0.8024], ["Al", 0.5874, 0.8524, 0.6685], ["O", 0.5405, 0.9627, 0.2844], ["Ga", 0.3817, 0.9608, 0.4552], ["Al", 0.3173, 0.7036, 0.7388], ["Ga", 0.5531, 0.1701, 0.6009], ["O", 0.9543, 0.019, 0.7165], ["Al", 0.4926, 0.4799, 0.4124], ["O", 0.1987, 0.179, 0.5575], ["Al", 0.3817, 0.1793, 0.3662], ["O", 0.6355, 0.8471, 0.4326], ["O", 0.8906, 0.7687, 0.3218], ["O", 0.9356, 0.9385, 0.818], ["O", 0.3265, 0.0708, 0.8408], ["O", 0.9245, 0.4994, 0.7748], ["Al", 0.2698, 0.2051, 0.7332], ["O", 0.0036, 0.414, 0.6178], ["O", 0.5045, 0.8028, 0.6105], ["O", 0.2554, 0.7671, 0.464], ["O", 0.1453, 0.8183, 0.3708], ["O", 0.4293, 0.8876, 0.3844], ["Al", 0.8656, 0.5797, 0.7274], ["O", 0.4296, 0.3779, 0.472], ["Ga", 0.8571, 0.7022, 0.5551], ["Al", 0.2637, 0.3192, 0.5066], ["O", 0.3933, 0.7015, 0.3207], ["Al", 0.5447, 0.7948, 0.2804], ["O", 0.9226, 0.5381, 0.6708], ["O", 0.4995, 0.1304, 0.6705], ["O", 0.1245, 0.1706, 0.4596], ["O", 0.6518, 0.7544, 0.6982], ["O", 0.0813, 0.5364, 0.5168], ["O", 0.4659, 0.0325, 0.775], ["Ga", 0.7227, 0.1844, 0.4475], ["O", 0.4559, 0.2109, 0.5517], ["Al", 0.0859, 0.6042, 0.8127], ["O", 0.1164, 0.2302, 0.8638], ["Ga", 0.0294, 0.8224, 0.655], ["O", 0.0587, 0.7076, 0.8557], ["O", 0.8556, 0.1823, 0.8101], ["O", 0.2221, 0.3123, 0.7694], ["Ga", 0.1574, 0.3754, 0.717], ["Al", 0.8653, 0.3135, 0.7654], ["O", 0.258, 0.0113, 0.4905], ["H", 0.5126, 0.5308, 0.29], ["H", 0.4423, 0.1536, 0.1909], ["H", 0.5819, 0.7291, 0.2003], ["H", 0.1661, 0.8243, 0.2648], ["H", 0.6536, 0.1994, 0.8863], ["H", 0.665, 0.6873, 0.9239], ["H", 0.2631, 0.0992, 0.855], ["H", 0.9964, 0.6764, 0.8846]]}, "definitions": "The barrier for holes is the channel's valence edge less the insulator's, and that for electrons is the insulator's conduction edge less the channel's. By our own rule, the glass's valence edge passes over one filled level for every 20 anions, which in oxides usually puts it 0.2 to 0.7 eV under the highest, and with nitrogen can put it further. Its conduction edge passes over up to as many empty levels that are spread over fewer than ten atoms.", "run_times": ["r²SCAN and HSE06 on the channel in our DFT code, 2 runs (3 to 12 atoms): 8 to 30 s each on 16 vCPUs (AMD EPYC, Intel Xeon).", "melt, quench and vibrations of the glass with PET-MAD, 6 runs (125 atoms): 2,132 to 4,314 s each on 4 vCPUs (AMD EPYC).", "r²SCAN relaxation of the glass in our DFT code, 6 runs (125 atoms): 94 to 353 s each on 16 vCPUs (AMD EPYC, Intel Xeon).", "levels of the glass in our DFT code, once with HSE06 and twice with dielectric-dependent PBE0, 6 runs (125 atoms): 272 to 484 s each on 16 vCPUs (AMD EPYC, Intel Xeon).", "melt and quench of the film with PET-MAD, 16 runs (147 atoms): 997 to 3,388 s each on 4 vCPUs (AMD EPYC, Intel Xeon).", "relaxation of the sheet on the film with PET-MAD and D3, 16 runs (183 atoms): 475 to 765 s each on 4 vCPUs (AMD EPYC).", "r²SCAN+rVV10 relaxation of the stack in our DFT code, 16 runs (183 atoms): 52 to 253 s each on 16 vCPUs (AMD EPYC, Intel Xeon)."]}